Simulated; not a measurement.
{"material": "amorphous SiO₂/largely crystalline HfO₂ with an oxide layer of 75% Li and 25% Dy", "family": "dipole layers between amorphous silica and largely crystalline hafnia", "design": {"dopant": "Li", "codopant": "Dy", "share": 25}, "added_cations_1e14_per_cm2": {"Dy": 1.81, "Li": 5.44}, "method": "Learned potentials made this structure. NEP89 quenched the two films, and PET-MAD relaxed them, and then, with every mass set to 25 u, melted the middle of the stack at 5000 K, held it at 3200 K for 4.5 ps, cooled it to 1400 K in 9 ps and then to 100 K, and relaxed it. r²SCAN in our DFT code at 500 eV (PAW, Γ point, dipole correction) then relaxed it for up to 12 steps, towards 0.12 eV/Å. Atoms tagged 0 stayed where the potentials put them, and those tagged 2 moved as one body. The undoped stacks' and crystalline oxides' values were calculated beforehand in our DFT code, with the same PAW files. A threshold shift is the vacuum step of a blank, which is the same stack with a layer of HfO₂, less this stack's. The learned potential is poor for open 4f shells, so it melted Y in place of Dy, and only the DFT relaxation tells the two apart. There Dy is trivalent, with its 4f electrons held in the core, so their levels are left out of the gap.", "check_against_measurements": "This method missed its check: for six elements, differences between mean shifts were 0.32 V off, where 0.25 was allowed and predicting no change gives 0.44. That supports a large change's direction, and not its size. The other quantities are unchecked. Measured with Dy alone, in other stacks: about −0.25 V from a 1 nm cap, of which an unknown share reached the interface (Van Elshocht et al., Journal of Vacuum Science and Technology B 27, 209, 2009). No measured shift was compared for Li.", "limits": "There is no silicon channel, gate metal or fixed charge, and the layer was put at the interface by hand. The potentials have no explicit long-range electrostatics. PET-MAD's energies favour large dipoles more than r²SCAN's do, so it probably exaggerates differences between layers. The slab's free faces can set its gap. The melt's height is fixed by an assumed volume for each oxide, which the added thickness mostly repeats.", "note": "This is one small glass. Its step scatters from glass to glass by 0.6 to 1.2 V, depending on the layer, so only the mean of many is a prediction. A state's shares are as our DFT code divides it among the atoms, and another division would give other shares.", "caution": "Some of these results are doubtful; see the notes after them.", "zero_of_the_shifts": "The blank only adds HfO₂ to HfO₂, which should shift nothing, yet its vacuum step lies 0.26 ± 0.05 V from that of the stack with no layer, for an unknown cause. So the zero of these shifts is unsure by about that much, and those from the blank were mostly more negative than the measured ones.", "threshold_shift_of_all_cells_V": {"mean": -0.707, "standard_error": 0.075, "cells": 128, "mean_from_the_stack_with_no_layer": -0.443}, "r2SCAN": {"vacuum_step_hafnia_less_silica_eV": -1.02, "slab_gap_eV": 3.928, "highest_filled_state_shares": {"O": 0.92, "Si": 0.03, "Hf": 0.0, "Li": 0.05, "Dy": 0.0}, "lowest_empty_state_shares": {"O": 0.39, "Si": 0.0, "Hf": 0.61, "Li": 0.0, "Dy": 0.0}, "threshold_shift_V": 0.054, "largest_force_left_eV_per_angstrom": 0.11, "dopants": {"Dy": {"effective_coordination_number": 5.41, "oxygen_bond_angstrom": 2.282, "share_of_its_oxygens_on_Si": 0.73, "share_of_its_oxygens_on_Hf": 0.55}, "Li": {"effective_coordination_number": 3.02, "oxygen_bond_angstrom": 1.95, "share_of_its_oxygens_on_Si": 0.85, "share_of_its_oxygens_on_Hf": 0.3}}, "Si_O_Si_bridges": 38, "oxygens_on_one_Si": 21, "O_O_bonds": 0}, "HSE06_on_that_structure": {"vacuum_step_hafnia_less_silica_eV": -1.113, "slab_gap_eV": 5.083}, "structure_from_the_learned_potentials": {"cell_angstrom": [10.5, 10.5, 28.0], "elements": "O Si Si Si O O O Si O O O O O O O Si O O Si Si O O Si O O Si O O Si O Si O Si O Si O O O Si O O O O O Si Si O O O Si O O O O Si O O Si O O O O O Si O Si O Si Si Si O O O O Hf O O O Hf Hf O Hf O Hf Hf O O Hf O O O O Hf O O O O Hf Hf O O O Hf O O Hf O O O O Hf O Hf Hf O O Hf Hf Hf O O O O O O O O O Hf O O Hf Hf Hf Hf O O O O Hf O O O O O O Li Dy O Li O Li Li Dy Li Li O O", "tags": "00010101100101010011101101110001011110000001000010010101011110101100010112121211111222221212111212222222112122211212121121221211112122121122211111111111111111", "positions_angstrom": [[7.743, 0.365, 5.719], [9.655, 6.299, 8.338], [7.18, 1.645, 6.594], [9.071, 5.937, 11.396], [1.966, 5.513, 5.921], [2.501, 4.253, 9.707], [10.245, 7.582, 7.553], [2.038, 8.68, 10.306], [2.774, 1.064, 10.727], [6.762, 8.245, 5.525], [7.498, 1.3, 8.172], [0.812, 9.72, 10.748], [8.402, 5.485, 7.688], [2.55, 5.308, 11.984], [0.429, 5.288, 8.26], [9.391, 3.245, 16.768], [3.124, 0.401, 6.946], [3.268, 7.054, 7.684], [10.181, 7.481, 13.92], [1.685, 5.415, 10.556], [7.288, 9.965, 10.219], [9.973, 4.476, 5.968], [5.878, 5.86, 11.18], [7.86, 0.601, 15.257], [5.882, 6.712, 7.512], [1.064, 1.575, 13.119], [2.344, 0.705, 13.59], [5.896, 4.212, 11.133], [1.796, 0.036, 7.816], [5.55, 1.588, 6.395], [4.544, 6.226, 8.27], [0.896, 8.566, 13.745], [3.195, 3.532, 8.362], [9.297, 6.745, 9.841], [2.829, 4.061, 12.99], [8.643, 3.803, 18.107], [6.0, 1.576, 12.052], [1.057, 1.199, 8.71], [6.973, 10.341, 8.721], [4.412, 6.795, 5.386], [4.245, 4.676, 7.888], [9.366, 8.758, 5.534], [4.045, 2.17, 8.471], [1.827, 7.033, 10.213], [7.913, 9.271, 6.114], [8.308, 4.665, 6.29], [7.144, 5.593, 5.487], [2.264, 9.379, 8.861], [0.172, 5.096, 10.981], [2.872, 6.86, 6.106], [5.365, 10.351, 8.363], [4.884, 6.35, 9.896], [7.734, 9.245, 7.763], [3.3, 8.846, 11.285], [6.051, 6.814, 5.9], [10.328, 1.117, 14.034], [7.751, 3.126, 6.264], [5.602, 3.121, 12.286], [9.172, 8.348, 14.965], [6.22, 8.596, 15.246], [9.505, 7.144, 12.483], [1.903, 3.441, 7.35], [7.352, 6.489, 11.096], [0.908, 4.65, 6.827], [0.415, 1.634, 11.548], [5.028, 9.663, 15.148], [0.64, 10.018, 6.845], [0.274, 8.526, 6.353], [4.538, 0.976, 7.513], [1.247, 0.794, 10.363], [1.712, 7.989, 5.716], [8.663, 4.618, 12.247], [5.905, 2.886, 16.736], [2.112, 5.776, 20.793], [6.978, 4.765, 17.252], [10.085, 2.28, 20.587], [4.033, 9.479, 16.442], [2.113, 9.276, 20.796], [4.993, 2.346, 18.527], [3.763, 5.714, 18.567], [3.963, 3.016, 12.495], [10.315, 5.586, 18.405], [0.301, 6.158, 14.624], [3.579, 9.275, 22.194], [6.243, 0.532, 21.092], [7.358, 2.283, 20.794], [4.83, 5.781, 20.609], [6.243, 7.53, 21.092], [10.066, 1.778, 16.783], [4.874, 0.529, 22.566], [3.38, 3.655, 18.752], [7.689, 4.032, 22.61], [0.152, 9.366, 18.385], [6.044, 4.152, 18.982], [0.537, 7.491, 18.902], [7.356, 9.281, 20.797], [8.188, 3.467, 15.655], [3.578, 2.274, 22.194], [8.835, 2.28, 22.174], [10.128, 7.53, 22.541], [7.687, 0.533, 22.609], [10.084, 5.779, 20.586], [3.578, 5.775, 22.191], [4.83, 9.28, 20.61], [0.986, 9.614, 16.462], [1.834, 2.409, 18.099], [2.43, 7.524, 22.61], [6.353, 8.298, 17.99], [2.431, 4.025, 22.609], [4.874, 7.526, 22.567], [0.999, 0.525, 21.074], [5.844, 0.533, 18.956], [1.72, 5.148, 15.706], [0.999, 4.025, 21.072], [3.687, 7.689, 18.799], [2.43, 0.524, 22.614], [6.66, 2.123, 15.086], [8.835, 5.779, 22.174], [2.303, 8.854, 15.065], [0.76, 3.924, 19.021], [10.129, 4.027, 22.542], [4.971, 5.611, 17.017], [10.126, 0.53, 22.542], [4.874, 4.028, 22.568], [8.451, 6.365, 17.746], [4.831, 2.282, 20.611], [3.495, 1.257, 17.765], [5.155, 6.336, 12.561], [4.757, 9.297, 18.407], [3.312, 4.706, 14.391], [2.113, 2.274, 20.796], [7.72, 7.87, 16.531], [0.998, 7.526, 21.072], [8.834, 9.279, 22.174], [9.687, 0.027, 15.566], [7.358, 5.78, 20.795], [7.061, 6.078, 15.583], [10.399, 4.514, 16.551], [7.689, 7.53, 22.608], [6.243, 4.031, 21.092], [10.084, 9.28, 20.587], [1.92, 5.76, 17.592], [1.032, 0.561, 18.932], [8.978, 9.424, 17.359], [2.843, 7.031, 15.394], [2.096, 3.133, 16.279], [7.937, 8.165, 10.265], [4.017, 0.25, 12.174], [4.064, 9.111, 13.942], [3.619, 7.068, 11.723], [6.247, 3.571, 13.73], [7.516, 0.816, 11.347], [10.176, 3.603, 11.944], [4.97, 6.387, 14.76], [3.362, 1.774, 15.735], [7.984, 4.726, 13.968], [1.434, 3.209, 13.25], [5.143, 0.762, 14.873]]}, "structure_after_r2SCAN": {"cell_angstrom": [10.5, 10.5, 28.0], "elements": "O Si Si Si O O O Si O O O O O O O Si O O Si Si O O Si O O Si O O Si O Si O Si O Si O O O Si O O O O O Si Si O O O Si O O O O Si O O Si O O O O O Si O Si O Si Si Si O O O O Hf O O O Hf Hf O Hf O Hf Hf O O Hf O O O O Hf O O O O Hf Hf O O O Hf O O Hf O O O O Hf O Hf Hf O O Hf Hf Hf O O O O O O O O O Hf O O Hf Hf Hf Hf O O O O Hf O O O O O O Li Dy O Li O Li Li Dy Li Li O O", "tags": "00010101100101010011101101110001011110000001000010010101011110101100010112121211111222221212111212222222112122211212121121221211112122121122211111111111111111", "positions_angstrom": [[7.743, 0.365, 5.719], [9.655, 6.299, 8.338], [7.18, 1.645, 6.594], [8.998, 5.935, 11.322], [1.966, 5.513, 5.921], [2.478, 4.257, 9.689], [10.245, 7.582, 7.553], [1.978, 8.68, 10.286], [2.714, 1.073, 10.726], [6.762, 8.245, 5.525], [7.498, 1.3, 8.172], [0.748, 9.718, 10.704], [8.402, 5.485, 7.688], [2.494, 5.36, 11.92], [0.429, 5.288, 8.26], [9.207, 3.285, 16.593], [3.124, 0.401, 6.946], [3.268, 7.054, 7.684], [10.022, 7.551, 13.786], [1.624, 5.426, 10.498], [7.308, 9.974, 10.218], [9.973, 4.476, 5.968], [5.833, 5.848, 11.101], [7.714, 0.633, 14.991], [5.882, 6.712, 7.512], [0.998, 1.615, 13.047], [2.256, 0.716, 13.55], [5.816, 4.209, 10.952], [1.796, 0.036, 7.816], [5.55, 1.588, 6.395], [4.544, 6.226, 8.27], [0.716, 8.65, 13.589], [3.195, 3.532, 8.362], [9.285, 6.769, 9.814], [2.777, 4.095, 12.895], [8.449, 3.849, 17.921], [5.911, 1.585, 11.878], [1.057, 1.199, 8.71], [6.973, 10.341, 8.721], [4.412, 6.795, 5.386], [4.245, 4.676, 7.888], [9.366, 8.758, 5.534], [4.045, 2.17, 8.471], [1.755, 7.043, 10.156], [7.913, 9.271, 6.114], [8.308, 4.665, 6.29], [7.144, 5.593, 5.487], [2.264, 9.379, 8.861], [0.118, 5.097, 10.94], [2.872, 6.86, 6.106], [5.365, 10.351, 8.363], [4.818, 6.4, 9.88], [7.734, 9.245, 7.763], [3.237, 8.845, 11.261], [6.051, 6.814, 5.9], [10.237, 1.203, 13.936], [7.751, 3.126, 6.264], [5.518, 3.128, 12.109], [9.004, 8.395, 14.815], [6.104, 8.664, 15.104], [9.35, 7.201, 12.357], [1.903, 3.441, 7.35], [7.299, 6.466, 10.97], [0.908, 4.65, 6.827], [0.348, 1.643, 11.481], [4.891, 9.69, 14.978], [0.64, 10.018, 6.845], [0.274, 8.526, 6.353], [4.538, 0.976, 7.513], [1.199, 0.79, 10.339], [1.712, 7.989, 5.716], [8.58, 4.619, 12.165], [5.707, 2.908, 16.515], [1.901, 5.817, 20.57], [6.783, 4.794, 17.049], [9.874, 2.322, 20.363], [3.883, 9.541, 16.254], [1.902, 9.318, 20.573], [4.774, 2.385, 18.296], [3.562, 5.748, 18.375], [3.888, 3.048, 12.368], [10.128, 5.63, 18.197], [0.134, 6.22, 14.464], [3.368, 9.316, 21.97], [6.032, 0.573, 20.868], [7.147, 2.324, 20.571], [4.62, 5.822, 20.386], [6.032, 7.571, 20.869], [9.878, 1.815, 16.636], [4.663, 0.57, 22.343], [3.175, 3.69, 18.53], [7.478, 4.073, 22.387], [-0.041, 9.403, 18.191], [5.835, 4.186, 18.764], [0.347, 7.533, 18.69], [7.145, 9.323, 20.573], [8.012, 3.485, 15.477], [3.368, 2.316, 21.97], [8.624, 2.321, 21.951], [9.917, 7.572, 22.318], [7.476, 0.574, 22.386], [9.873, 5.82, 20.363], [3.366, 5.816, 21.968], [4.619, 9.322, 20.387], [0.814, 9.646, 16.288], [1.616, 2.437, 17.88], [2.22, 7.566, 22.386], [6.156, 8.32, 17.824], [2.22, 4.066, 22.386], [4.663, 7.568, 22.343], [0.788, 0.566, 20.851], [5.633, 0.575, 18.734], [1.544, 5.182, 15.518], [0.788, 4.066, 20.848], [3.476, 7.726, 18.584], [2.219, 0.566, 22.391], [6.507, 2.151, 14.884], [8.624, 5.82, 21.951], [2.142, 8.923, 14.886], [0.561, 3.963, 18.802], [9.918, 4.068, 22.319], [4.772, 5.662, 16.832], [9.915, 0.571, 22.319], [4.663, 4.07, 22.344], [8.267, 6.4, 17.564], [4.62, 2.323, 20.387], [3.281, 1.291, 17.532], [5.117, 6.305, 12.479], [4.558, 9.333, 18.22], [3.232, 4.746, 14.298], [1.902, 2.315, 20.572], [7.564, 7.91, 16.387], [0.787, 7.567, 20.848], [8.623, 9.321, 21.951], [9.523, 0.078, 15.399], [7.146, 5.822, 20.571], [6.873, 6.121, 15.414], [10.208, 4.55, 16.341], [7.478, 7.571, 22.385], [6.032, 4.072, 20.869], [9.873, 9.321, 20.363], [1.725, 5.794, 17.39], [0.84, 0.596, 18.727], [8.782, 9.492, 17.18], [2.626, 7.093, 15.228], [1.885, 3.152, 16.063], [7.987, 8.204, 10.328], [3.979, 0.248, 12.136], [3.958, 9.048, 13.799], [3.614, 7.06, 11.578], [6.168, 3.591, 13.533], [7.496, 0.815, 11.368], [10.076, 3.59, 11.844], [4.782, 6.509, 14.641], [3.13, 1.771, 15.512], [7.813, 4.786, 13.852], [1.385, 3.241, 13.141], [4.994, 0.77, 14.609]]}, "notes_on_the_results": {"known_limit": "Where our DFT code holds a lanthanide's 4f shell in the core, it uses pslibrary's PAW files with an added f projector. That projector was set by agreement with VASP, so a repeat in VASP isn't wholly independent. "}, "run_times": ["melt and quench of 2 cells with the learned potential PET-MAD, 64 runs (158 atoms): 2,567 to 4,824 s each on 4 vCPUs (AMD EPYC, Intel Xeon).", "r²SCAN relaxation in our DFT code, 128 runs (158 atoms): 110 to 700 s each on 16 vCPUs (AMD EPYC, Intel Xeon).", "HSE06 single point in our DFT code, 4 runs (158 atoms): 462 to 659 s each on 16 vCPUs (AMD EPYC)."]}